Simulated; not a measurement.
{"formula": "Mn2RhAu", "space_group": "Pmmm", "property": "altermagnetism and spin splitting", "method": {"name": "r²SCAN", "program": "dft", "known_error": "Its classing of a given order agreed with a second analysis for all 137 antiferromagnets in our tests, so it is as sure as the calculated order and structure."}, "notes": ["The values leave out spin–orbit coupling.", "The remaining notes are on the crystal's structure and ground state.", "r²SCAN can give a metal moments that are too large, or that the real one lacks, and can choose the wrong order.", "r²SCAN's large moments on Mn made several metals' volumes over 5% too large in our tests."], "values": {"is_altermagnet": false, "largest_spin_moment_within_a_sphere_μB": 4.01}, "structure": {"cell": {"a": 2.895, "b": 3.619, "c": 5.702}, "sites": [["Mn", "2q", 0, 0, 0.2327], ["Rh", "1f", 0.5, 0.5, 0], ["Au", "1h", 0.5, 0.5, 0.5]], "relaxed_in": "r²SCAN", "starting_structure": "a calculated one from the Alexandria database"}, "ground_state": {"method": "r²SCAN", "program": "dft", "energy_above_hull_meV_per_atom": 0, "magnetic_order": "antiferromagnetic"}, "notes_on_the_results": {"notes": ["In the calculated order, spins are opposed in all of the Mn–Mn pairs at 2.65 Å and in all at 2.90 Å. The real crystal's pattern can be another.", "It isn't an altermagnet, since a translation takes one spin's atoms to the other's, which makes the two spins' bands the same at every k-point. None of the orders that were searched is one.", "The remaining notes are on the crystal's structure and ground state.", "The crystal's relaxation began in space group P4/mmm with 4 atoms in the primitive cell, and didn't keep that symmetry."]}}